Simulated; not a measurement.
{"formula": "Sc4CoRh3", "space_group": "P4/mmm", "property": "electric field gradients and quadrupole couplings", "method": {"name": "r²SCAN", "program": "dft", "known_error": "In our tests on 74 crystals, none a known magnet or with a U, 83 quadrupole couplings lay typically 10% from the measured ones, but small ones can be far off, and in four salts with nearly degenerate d orbitals Fe's Mössbauer splittings were mostly 1.6 to 3 times too large."}, "notes": ["The gradients are for atoms at rest. Vzz is the tensor's principal value of largest size. A coupling is the size of eQVzz/h, for the isotope's tabulated quadrupole moment Q (Stone, IAEA, INDC(NDS)-0833, 2021). A site's number counts its element's sites in the structure's order.", "The gradients are those of the magnetic state, whose order, uneven filling of the orbitals or slight distortion can give a site a gradient or an asymmetry that the structure's symmetry forbids. Where it makes a site's atoms differ, the largest is given. An NQR line leaves out the hyperfine field of that order, which would split it.", "The remaining notes are on the crystal's structure and ground state.", "r²SCAN can give a metal moments that are too large, or that the real one lacks, and can choose the wrong order."], "caution": "Some of these results are doubtful; see the notes after them.", "structure": {"cell": {"a": 3.192, "c": 12.792}, "sites": [["Sc", "2g", 0, 0, 0.1203], ["Sc", "2g", 0, 0, 0.3734], ["Co", "1c", 0.5, 0.5, 0], ["Rh", "1d", 0.5, 0.5, 0.5], ["Rh", "2h", 0.5, 0.5, 0.2483]], "relaxed_in": "r²SCAN", "starting_structure": "a guess, made by putting other elements into another crystal's structure, and relaxing or resizing it with learned potentials"}, "values": {"sites": {"Sc1": {"Vzz_1e21_V_per_m2": 0.11, "asymmetry": 0.0, "Vzz_axis": "along c", "isotope": "45Sc", "quadrupole_coupling_size_MHz": 0.605, "highest_NQR_line_MHz": 0.13}, "Sc2": {"Vzz_1e21_V_per_m2": -0.21, "asymmetry": 0.0, "Vzz_axis": "along c", "isotope": "45Sc", "quadrupole_coupling_size_MHz": 1.12, "highest_NQR_line_MHz": 0.239}, "Co": {"Vzz_1e21_V_per_m2": 0.81, "asymmetry": 0.0, "isotope": "59Co", "quadrupole_coupling_size_MHz": 8.19, "highest_NQR_line_MHz": 1.76}, "Rh1": {"Vzz_1e21_V_per_m2": 0.45, "asymmetry": 0.0}, "Rh2": {"Vzz_1e21_V_per_m2": null}}}, "ground_state": {"method": "r²SCAN", "program": "dft", "energy_above_hull_meV_per_atom": 0, "magnetic_order": "ferromagnetic", "kind_of_order_is_decided_in_this_method": false}, "notes_on_the_results": {"notes": ["In 10²¹ V/m², Vzz comes out as +0.07 (asymmetry 0.00) at Rh2. That isn't given as a value, since it changes much with the k-points.", "At Sc1, a coarser mesh of k-points changes the gradient by 7%.", "At Co and Rh1, a coarser mesh of k-points may change the gradient by up to a quarter, or by 0.04 × 10²¹ V/m² where it is small.", "The remaining notes are on the crystal's structure and ground state.", "The magnetic order is undecided, since the lowest states are too close to rank with confidence."]}, "run_times": {"this_property": ["r²SCAN single point with electric field gradients, 2 runs (8 atoms, spin-polarised): 38 s (1,452 k-points) and 1.7 min (3,240 k-points) on 16 vCPUs (AMD EPYC)."]}}